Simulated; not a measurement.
{"material": "TiMn₂ on β-Ga₂O₃(001)", "family": "contacts to zinc oxide and gallium oxide", "design": {"semiconductor": "beta-Ga2O3", "face": "(001)", "contact": "TiMn2"}, "method": "Our DFT code. The contact is strained by up to 7% to fit the semiconductor's face, in up to eight orientations. For each, the learned potential PET-MAD searches where the two crystals end and how their outer atoms lie. Cells are ranked by its interface energy plus its energy for straining 1 nm of the contact. The lowest four, of those within 0.4 J/m² of the lowest, are relaxed in r²SCAN with PAW at 480 eV. Each alternates semiconductor and contact, with no vacuum and two interfaces, which are searched separately. Unless the face is polar, its barrier is the mean of the two. The electrostatic potential in the semiconductor's middle places the bulk's HSE06 band edges against r²SCAN's Fermi level, and the result is the mean over the cells. A cell's k-mesh is shifted to leave out the zone's centre and its other high-symmetry points, so that r²SCAN's narrow gap holds the Fermi level back less. VASP supplied the edges' small steps from the k-mesh to the true extrema, and the valence edge's rise by spin–orbit coupling.", "check_against_measurements": {"summary": "This method failed its comparison with measurements on such contacts. Against published electron barriers of 28 contacts on ZnO and β-Ga₂O₃, it was 0.57 eV off (root mean square), and 0.28 eV too low on average. The difference between two contacts was 0.75 eV off, which is worse than the 0.25 eV of predicting none, as it makes barriers vary with the metal far more than measured ones do. Compounds and interface energies are unchecked. That comparison came before the search was made to favour stoichiometric faces, and a rerun of most of its cases was still worse than predicting none. The calculated gaps of ZnO and β-Ga₂O₃ are only 2.50 and 4.19 eV, against a measured 3.35 (as quoted in Allen's thesis, University of Canterbury, 2008) and 4.88 (as quoted by Mock et al., Physical Review B 96, 245205, 2017), so hole barriers are probably too low. So these values are this method's, and aren't known to be a real contact's.", "properties": {}}, "no_result": "1 of its 1 cells gave no result, as their electrons didn't reach self-consistency, their distances or energies were impossible, or their runs were lost.", "run_times": ["structure search with the learned potential PET-MAD (255 atoms): 1,555 s on 16 vCPUs (AMD EPYC)."]}